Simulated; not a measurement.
{"formula": "ZnAl2VO6", "space_group": "C2/c", "property": "refractive index and optical absorption", "method": {"name": "r²SCAN+U by independent particles, moved to HSE06's gap, without excitons, local fields, phonons or spin–orbit coupling", "program": "dft", "known_error": "We have no test on magnets, and in our tests on 54 other crystals with direct gaps over 1.2 eV, it missed the refractive index measured below the gap by 3% on average."}, "notes": ["The onsets share the error of HSE06's gap. In our tests on seven magnetic oxides of Ti or V, HSE06's gap was 0.9 to 2.2 eV wider than the measured one.", "Coordinates of k are in the reciprocal axes of the conventional cell.", "The remaining notes are on the crystal's structure and ground state.", "r²SCAN+U can choose the wrong magnetic order, or give one to a crystal that really has none.", "A U can give moments to a compound with one d electron that really has none, as it does the metal SrVO₃, and VO₂, whose ions really pair."], "caution": "Some of these results are doubtful; see the notes after them.", "structure": {"cell": {"a": 10.142, "b": 8.097, "c": 5.672, "beta": 111.24}, "sites": [["Zn", "4e", 0, 0.2041, 0.25], ["Al", "8f", 0.2163, 0.0885, 0.7506], ["V", "4e", 0, 0.5977, 0.25], ["O", "8f", 0.0957, 0.3951, 0.1408], ["O", "8f", 0.1431, 0.2877, 0.7383], ["O", "8f", 0.1484, 0.0404, 0.4272]], "relaxed_in": "r²SCAN+U (U = 1 eV on V)", "starting_structure": "a calculated one from the Alexandria database"}, "values": {"refractive_index_at_long_wavelengths": 1.89, "electronic_permittivity": 3.56, "refractive_index_at_589_nm": 1.93, "refractive_index_at_589_nm_by_polarisation": {"nearly perpendicular to the ab plane": 1.85, "along b": 1.89, "at 8° from a": 2.04}, "birefringence_at_long_wavelengths": 0.165, "birefringence_at_589_nm": 0.195, "abbe_number": 24, "onset_of_direct_absorption_at_1_per_μm_eV": 2.94, "onset_above_band_gap_eV": 0.02, "onset_of_direct_absorption_at_10_per_μm_eV": 4.92, "direct_absorption_at_589_nm_per_μm": 0, "efficiency_of_an_ideal_solar_cell_0.5_μm_thick_by_direct_absorption_percent": 4.2}, "ground_state": {"method": "r²SCAN+U", "program": "dft", "energy_above_hull_meV_per_atom": 104, "magnetic_order": "ferromagnetic"}, "notes_on_the_results": {"notes": ["Every transition is moved up by 1.58 eV, which makes the least direct gap 2.92 eV, as in HSE06. That is also its band gap.", "The transition across r²SCAN+U's least direct gap, at a point near k = (0, 0.48, 0), is weak: its Kane energy 2|p|²/m is 0.03 eV, as a mean over polarisations. No transition at that point up to 3.0 eV higher has a mean Kane energy of 1 eV.", "Some polarisation reaches 1 per μm at 2.92 eV, and at 3.19 eV all of them do, a spread of 0.27 eV. The first polarisation lies at 4° from a and the last along b, 90° apart.", "Up to 10 eV, the mean ε₂, smoothed by 0.1 eV, has peaks of 0.44 at 3.3 eV, 2.3 at 5.9 eV and 4.0 at 7.7 eV.", "Sunlight (AM1.5G) offers 2.3 mA/cm² above the band gap of 2.92 eV, of which a film 500 nm thick on a mirror, with no reflection at its front, absorbs 1.7. With only the radiative loss of a perfect absorber with that gap, a film's efficiency would be 4.2%. That is as uncertain as the absorption near the edge.", "The shift exceeds the gap that it corrects, so the strength of the absorption near the edge is uncertain. Where that absorption is strong, the index is uncertain too, even at long wavelengths. In a magnet one shift for all transitions is crude, and those within an ion's own shell, which colour many such crystals, are missing."]}, "run_times": {"this_property": ["HSE06 single point with band energies (20 atoms, 36 k-points, bands at 7 k-points, spin-polarised): 32 s on 16 vCPUs (AMD EPYC).", "r²SCAN+U single point with independent-particle optics (20 atoms, 240 k-points, 130 bands, k·p interpolation between the k-points, spin-polarised): 83 s on 16 vCPUs (AMD EPYC).", "r²SCAN+U single point with independent-particle optics (20 atoms, 240 k-points, 1 k-point for the optics, 35 empty bands, spin-polarised): 40 s on 16 vCPUs (AMD EPYC).", "Together these used 41 vCPU-minutes."]}}